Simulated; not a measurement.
{"formula": "KSrIrH6", "space_group": "F-43m", "property": "effective masses", "method": {"name": "r²SCAN without spin–orbit coupling or phonons, as the bare bands' conductivity masses, averaged over each edge's carriers at 300 K", "program": "The DFT code and BoltzTraP2 26.3.1"}, "notes": ["The distance to the next band is the least at one k-point, among the states within 0.1 eV of the edge.", "Spin–orbit coupling on its heavy atoms can change the masses markedly.", "Spin–orbit coupling splits a degenerate valence top, and in our tests on nine cubic crystals made the holes' density-of-states mass 1.8 times lighter.", "Values are capped at 50 mₑ. A heavier mass is only rough, and the interpolation's noise can make it far too light.", "The remaining notes are on the crystal's structure and ground state.", "The gap in r²SCAN is typically 20 to 30% too narrow, by our tests.", "With spin–orbit coupling a gap in r²SCAN is usually too narrow, so it needn't be nearer the real one than the gap without."], "caution": "Some of these results are doubtful; see the notes after them.", "values": {"electron_mass_mₑ": 0.62, "electron_density_of_states_mass_mₑ": 1.3, "effective_density_of_conduction_states_at_300_K_per_cm3": 3.6e+19, "conduction_bottom_at": "X", "distance_to_the_next_conduction_band_eV": 2.19, "hole_mass_mₑ": "over 50", "hole_density_of_states_mass_mₑ": "over 50", "valence_top_at": "Γ", "distance_to_the_next_valence_band_eV": 0.0}, "structure": {"cell": {"a": 7.741}, "sites": [["K", "4a", 0, 0, 0], ["Sr", "4b", 0.5, 0.5, 0.5], ["Ir", "4c", 0.25, 0.25, 0.25], ["H", "24g", 0.0336, 0.25, 0.25]], "relaxed_in": "r²SCAN", "starting_structure": "a calculated one, made by putting other elements into a structure from the Materials Project or the Crystallography Open Database and relaxing it with the learned potential PET-OMat"}, "ground_state": {"method": "r²SCAN", "program": "dft", "energy_above_hull_meV_per_atom": 0, "magnetic_order": "none"}, "notes_on_the_results": {"notes": ["Holes, whose edge lies at Γ: 120 mₑ in all directions. Their density-of-states mass, with all bands and valleys, is 77 mₑ. Three bands meet at the edge, to within 5 meV."], "on_the_method": {"known_error": "We have no test on bands as narrow as its holes', whose masses depend strongly on the functional, and whose real carriers often hop as small polarons."}}, "run_times": {"this_property": ["r²SCAN single point with band energies, 5 runs (9 atoms, 5×5×5 k-mesh): from 5 s (bands at 1 k-point) to 16 s (bands at 118 k-points) on 4 vCPUs (Intel Xeon), summing to 47 s.", "r²SCAN single point with band energies, 2 runs (9 atoms, 5×5×5 k-mesh, bands at 320 k-points): 4 to 7 s each on 16 vCPUs.", "BoltzTraP2, band interpolation and Boltzmann transport (9 atoms, 4 bands, 182 irreducible k-points): 13 s on 4 vCPUs (AMD EPYC).", "Together these used 6.9 vCPU-minutes."]}}